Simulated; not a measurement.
{"formula": "Mn5GeB2", "space_group": "I4/mcm", "property": "surface energy and work function", "of": {"face": "(1 1 0)", "terminations": ["half a plane of B, with 2 Mn at 0.42 Å beneath it as cut", "half a plane of B, with Mn4B2 at 0.94 Å beneath it as cut"]}, "method": {"name": "r²SCAN on a slab", "program": "dft", "known_error": "In our r²SCAN tests on four faces of Fe and Ni, work functions were 0.25 to 1.0 eV too low, and Fe's mean surface energy matched measurement; other magnets' are untested."}, "notes": ["The slab was started in the crystal's magnetic order, and no other was tried at the face.", "The surface stress is rough: in our test on one face of a metal, it went from 0.8 to 1.9 N/m with the mesh and the thickness.", "The moments are sizes, for each element's outermost atoms, however deep those lie. Each is within a sphere whose radius is about 0.4 of its atom's shortest bond, so a change in that bond at the face changes the value by that alone.", "The cut leaves half of one plane on each side, and a face that ends in a whole plane can have very different values.", "The cut breaks 32.6 Mn–Mn (2.53 to 2.96 Å), 23.3 Mn–B (2.18 to 2.26 Å), 9.3 Mn–Ge (2.45 Å) and 1.2 B–B (1.89 Å) bonds per nm², for the two new faces together.", "The slab's two sides differ, so its energy and stress are their means, and any pair of numbers is in the order of the terminations.", "The slab is bare and stoichiometric. A learned potential (PET-OMat) chose its cut and starting positions, from which r²SCAN relaxed it, with its middle held. A reconstruction may have been missed, and no other thickness was tried.", "The remaining notes are on the crystal's structure and ground state.", "r²SCAN can give a metal moments that are too large, or that the real one lacks, and can choose the wrong order."], "structure": {"cell": {"a": 5.645, "c": 10.761}, "sites": [["Mn", "4c", 0, 0, 0], ["Mn", "16l", 0.1706, 0.6706, 0.1314], ["Ge", "4a", 0, 0, 0.25], ["B", "8h", 0.3818, 0.8818, 0]], "relaxed_in": "r²SCAN", "starting_structure": "a calculated one from the Alexandria database", "slab": {"atoms": 96, "thickness_A": 12.0, "surface_cell": {"a": 6.7, "b": 13.13, "gamma": 102.4}}}, "values": {"mean_surface_energy_J_per_m2": 2.14, "work_function_eV": [4.39, 4.3], "mean_tensile_surface_stress_averaged_over_directions_N_per_m": 0.7, "outer_atoms_move_out_from_slab_middle_A": [{"B": -0.47}, {"B": -0.2}], "moment_within_spheres_of_topmost_atoms_μB": [{"Mn": 3.25}, {"Mn": {"least": 2.89, "greatest": 3.32}}], "their_moment_within_spheres_in_the_crystal_μB": [{"Mn": 2.65}, {"Mn": 2.65}]}, "ground_state": {"method": "r²SCAN", "program": "dft", "energy_above_hull_meV_per_atom": 53, "magnetic_order": "ferromagnetic"}, "notes_on_the_results": {"notes": ["Another cut of this face gives 2.0 J/m², as the mean of its two sides."]}, "run_times": {"this_property": ["The learned potential PET-OMat, first guess at the structure, which DFT may not use (16 atoms): 9 s on 4 vCPUs (AMD EPYC).", "The learned potential PET-OMat, screening and relaxations of candidate slabs, 3 runs (at most 96 atoms): from 56 s (1 face) to 2.1 min (13 faces) on 16 vCPUs (Intel Xeon), summing to 4.1 min.", "r²SCAN relaxation in a fixed cell, 7 runs (spin-polarised, cell with vacuum): from 47 s (32 atoms, 49 k-points, 5 steps) to 20 min (96 atoms, 21 k-points, 7 steps) on 16 vCPUs, summing to 50 min.", "r²SCAN single point, 9 runs (spin-polarised): from 48 s (32 atoms, 100 k-points, cell with vacuum) to 8.1 min (96 atoms, 45 k-points, cell with vacuum) on 16 vCPUs, summing to 35 min.", "r²SCAN single point (16 atoms, 1,300 k-points, spin-polarised): 6 s on one H100 GPU.", "r²SCAN single point, 2 runs (16 atoms, spin-polarised): 87 s (1,377 k-points) and 2.4 min (1,170 k-points) on 16 vCPUs.", "Together these used 25 vCPU-hours and 6 s of an H100.", "These runs were for 7 cuts of its faces together."]}}